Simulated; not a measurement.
{"formula": "UGe3S6", "space_group": "P2_1/m", "property": "magnetic ordering temperature, exchange couplings and magnons", "method": {"name": "r²SCAN linear response, with a classical Monte Carlo", "program": "The DFT code and UppASD 6.0.2", "known_error": "Our tests had too few crystals with such spins to give its error."}, "notes": ["These values belong to the calculated collinear order, which may well not be the real one, and another order would have others.", "The spins are turned slightly, with all the electrons free to relax, and the energy is mapped on E = −Σ J e·e over pairs of unit vectors, so a positive J favours parallel spins.", "The response is on a k-mesh of 70 points, with 212 empty bands and a smearing of 0.05 eV.", "The Curie–Weiss temperature is much rougher than an ordering temperature, and can have the wrong sign where couplings compete.", "With the same couplings, quantum spins S would have mean-field and Curie–Weiss temperatures (S + 1)/S times as large as these classical ones.", "The remaining notes are on the crystal's structure and ground state.", "A partly filled 5f shell has several states in r²SCAN, and a calculation can end in one that is up to 0.1 eV per atom above the lowest, with another gap and another ranking of the magnetic orders.", "The ground state's moments on uranium are the spins alone, without the orbital moments that spin–orbit coupling brings. The real moments on uranium, and their order, may be quite different, or they may vanish.", "r²SCAN puts the filled 5f levels of uranium too high and the empty ones too low, so the real gap may be much wider than r²SCAN's.", "r²SCAN+rVV10 can choose the wrong magnetic order, or give one to a crystal that really has none."], "caution": "Some of these results are doubtful; see the notes after them.", "values": {"curie_temperature_K": null}, "structure": {"cell": {"a": 11.495, "b": 3.7, "c": 11.591, "beta": 110.57}, "sites": [["U", "2e", 0.0171, 0.25, 0.1744], ["Ge", "2e", 0.2051, 0.25, 0.6997], ["Ge", "2e", 0.5761, 0.25, 0.4522], ["Ge", "2e", 0.6684, 0.25, 0.8605], ["S", "2e", 0.0023, 0.25, 0.6428], ["S", "2e", 0.1204, 0.25, 0.9862], ["S", "2e", 0.2778, 0.25, 0.543], ["S", "2e", 0.4712, 0.25, 0.2419], ["S", "2e", 0.7406, 0.25, 0.175], ["S", "2e", 0.7932, 0.25, 0.7392]], "relaxed_in": "r²SCAN+rVV10", "starting_structure": "a calculated one from the Alexandria database"}, "ground_state": {"method": "r²SCAN+rVV10", "program": "dft", "energy_above_hull_meV_per_atom": 65, "magnetic_order": "ferromagnetic", "kind_of_order_is_decided_in_this_method": false}, "notes_on_the_results": {"notes": ["Because of the f moments of U, none of the figures below is given as a value.", "In this calculation it is an insulator, with a gap of 0.36 eV. That is judged on a k-mesh, between whose points so narrow a gap may close. Its spins are U 2.00 μB, with what they induce around them. Spin–orbit coupling is left out, and the functional describes the f moments of U badly, so what follows may be far from the truth.", "The chief couplings in meV, each with the first atom's number of such neighbours: U–U +10.3 (2 at 3.70 Å), +6.0 (2 at 4.34 Å), +0.8 (2 at 7.40 Å), −0.01 (2 at 7.91 Å).", "All of one atom's couplings add up to: U +34.4 meV. The model fades them out between 7 and 14 Å, and each sum is of the faded ones, though the chief couplings are given whole.", "Cooled in UppASD, the model ends in a spiral or canted state, 0.03 meV per spin below this order. That gain is 0.2% of the cooled state's energy. In that state the U–U pairs at 7.91 Å that are parallel in this order have a mean cosine of −0.99, and the U–U pairs at 11.17 Å that are parallel in this order have a mean cosine of −0.98.", "In a classical Monte Carlo (UppASD) the cooled state orders at 11 K, against 133 K in mean field. That state isn't the collinear order that was calculated. Its couplings of over a twentieth of the strongest join the spins only into chains. The Monte Carlo's figure then rests on what little holds the order together, and on the shape of the sample that was simulated, so it isn't given as a value. Whether and where the real crystal orders would also depend on quantum fluctuations and on the anisotropy, which is left out. The Curie–Weiss temperature is +133 K for these classical spins.", "The remaining notes are on the crystal's structure and ground state.", "The magnetic order is undecided, since the states that were compared may fill their orbitals differently."]}, "run_times": {"this_property": ["r²SCAN single point (20 atoms, 40 k-points, spin-polarised, light settings): 19 s on 16 vCPUs (Intel Xeon).", "r²SCAN single point with exchange couplings (20 atoms, 70 k-points, spin-polarised): 7.2 min on 32 vCPUs (Intel Xeon).", "UppASD, classical Heisenberg Monte Carlo temperature scan with the model's ground state (2 spins and 56 couplings per cell, supercells of some thousands of spins): 45 s on 16 vCPUs (AMD EPYC).", "Together these used 4.1 vCPU-hours."]}}